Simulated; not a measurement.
{"formula": "LiGd4AuO8", "space_group": "Cmmm", "property": "Mössbauer parameters", "of": {"nucleus": "155Gd"}, "method": {"name": "r²SCAN", "program": "dft", "known_error": "In our tests its isomer shifts missed 17 measured ones by 0.02 mm/s on average, of a range of 0.7."}, "notes": ["The parameters are for atoms at rest. Velocities are for the γ ray of 86.5 keV. The coupling is eQVzz, for the ground level's tabulated quadrupole moment Q of +1270 mb (Stone, IAEA, INDC(NDS)-0833, 2021). A site's number counts its element's sites in the structure's order.", "The isomer shift is against a source in SmPd₃, from the density at the nucleus by a straight line that is fitted to the measured shifts of 17 sites. Thirteen of those sites are in closely related silicides, and none is in an oxide. In our tests on three metals, Vzz was 0.4 to 1.6 times the measured one.", "Spin–orbit coupling is left out, which can move the gradients at and beside Gd and Au. In our tests it moved some heavy elements' by next to nothing, and Bi's in Bi₂Se₃ by over half.", "The gradients are those of the magnetic state, whose order, uneven filling of the orbitals or slight distortion can give a site a gradient or an asymmetry that the structure's symmetry forbids.", "The remaining notes are on the crystal's structure and ground state.", "The gap in r²SCAN is typically 20 to 30% too narrow, by our tests.", "r²SCAN can choose the wrong magnetic order, or give one to a crystal that really has none."], "structure": {"cell": {"a": 5.569, "b": 11.803, "c": 5.569}, "sites": [["Li", "2a", 0, 0, 0], ["Gd", "4i", 0, 0.3492, 0], ["Gd", "4j", 0, 0.1512, 0.5], ["Au", "2c", 0.5, 0, 0.5], ["O", "8m", 0.25, 0.25, 0.2496], ["O", "8o", 0.2479, 0, 0.2479]], "relaxed_in": "r²SCAN", "starting_structure": "a guess, made by putting other elements into another crystal's structure, and relaxing or resizing it with learned potentials"}, "values": {"sites": {"Gd1": {"isomer_shift_mm_per_s": 0.54, "quadrupole_coupling_mm_per_s": 2.61, "Vzz_1e21_V_per_m2": 5.93, "asymmetry": 0.31, "Vzz_axis": "along b"}, "Gd2": {"isomer_shift_mm_per_s": 0.54, "quadrupole_coupling_mm_per_s": 2.72, "Vzz_1e21_V_per_m2": 6.19, "asymmetry": 0.3, "Vzz_axis": "along b"}}, "mean_isomer_shift_mm_per_s": 0.54}, "ground_state": {"method": "r²SCAN", "program": "dft", "energy_above_hull_meV_per_atom": 15, "magnetic_order": "antiferromagnetic"}, "notes_on_the_results": {"notes": ["No hyperfine field is given, since in our tests at Eu and Gd its contact part was 3 to 8 times the whole measured field."]}, "run_times": {"this_property": ["r²SCAN single point with electric field gradients (14 atoms, 200 k-points, spin-polarised): 55 s on 16 vCPUs (Intel Xeon)."]}}